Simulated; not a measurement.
{"subject": "A step of wet etching: the Si–N bond of Si(NH₂)₂(OH)–NHSiH₃, attacked in water by H₂F₃⁻, with 3 further water molecules", "context": "The cluster is a free molecule that stands for one site of silicon nitride, with no lattice to hold it. The etchant is met in concentrated HF. Clusters and etchants are crossed systematically, so this needn't be a workable etch, and one step's rate isn't a film's etch rate.", "cluster_smiles": "N[Si:1](N)(O)[NH:2][SiH3]", "etchant_smiles": "[F-:3].F.F", "numbered_atoms": "1 is the centre, 2 leaves it, and 3 or an atom like it attacks. Protons on N, O, S and halogens are free to move, so the names are of the starting forms.", "total_charge": -1, "method": {"search": "A learned potential (OrbMol-v2), with a correction for the solvent that we fitted to DFT, searched at random for the complexes, intermediates and saddles, with protons passing directly or by way of the other molecules. It kept only paths on which the named etchant breaks the named bond, though a water may bind the centre too, and which leave the cluster's other bonds whole. So an attack by another of the molecules, on another bond or on a capping group may be faster. Most of that search ran on a quicker network that we taught to copy the potential, which then refined the lowest. All structures are closed shells, so no path by way of radicals, or of the solid's own electrons and holes, was searched.", "structures_and_vibrations": "B3LYP-D4 in PySCF, in a C-PCM continuum of water with SMD's radii (but at least 2 Å for metals), then converged the lowest candidates, followed each saddle downhill to both its ends by relaxations in short steps, and gave the vibrations, by differences of its forces. Its basis is def2-SVP on H to F, and def2-TZVP on heavier atoms without the main groups' f functions, with diffuse functions on N, chalcogens and halogens. Every structure, vibration and energy here is from DFT or beyond. ", "energies": "Final energies are single points by PySCF, in the def2-TZVPD basis with density fitting, in SMD's continuum of water at 25 °C, with SMD18's radii for Br and I and at least 2 Å for each metal. Elements past Kr have def2's scalar-relativistic core potentials, and there is no other relativity, no spin–orbit coupling and no counterpoise correction. The second continuum is C-PCM, with 1.2 times the van der Waals radii (1.32 Å for H, and at least 2.4 Å for metals) and no surface tensions. The values in a vacuum are on the same structures. There most ions with two or more negative charges don't bind their last electrons, which only the basis holds in. CCSD(T) is a composite estimate of its basis limit in a vacuum, with ωB97M-V's solvation energy added: Hartree–Fock in quadruple zeta, MP2's correlation extrapolated from triple and quadruple zeta (both by PySCF), and Psi4's DLPNO-CCSD(T) less its local MP2 in triple zeta, with its normal cut-offs, but for a tight one on pairs and looser ones on triples. The bases are jun-cc-pV(n+d)Z for H, B to F and Al to Cl, cc-pwCVnZ for the d block, and aug-cc-pwCVnZ less its highest diffuse shell for the heavier p block, with core potentials from Cu on. The d block's outer cores and the heavier p block's d shells are correlated, and other cores are frozen. On 14 small reactions of ours, the local approximation was 0.014 eV (0.6% of their mean size) from canonical CCSD(T) on average, and at most 0.04 eV (3%), and bound every complex a little too weakly.", "charges_and_bond_orders": "Charges, Wiberg's bond orders (both in intrinsic atomic orbitals) and frontier levels are ωB97M-V's in SMD. Atoms are numbered by their lines in that point's own structure, and angles are in degrees.", "free_energies": "A free energy adds to each method's energy the zero-point and thermal terms of a rigid rotor and harmonic oscillator, with Grimme's free-rotor entropy for soft modes, at 1 mol/L. Each state is the lowest arrangement that was found for it, with no symmetry number or entropy of conformers, so values are for one bond. Changes of conformer and of hydrogen bonds, the moves of protons away from an intermediate's centre or within the reactants' and products' complexes, and a metal's uptake of water are all taken to be fast.", "barriers_and_rates": "The barrier is the largest rise in free energy along the path, from the separate reactants, their complex, or any intermediate that is reached before that rise's top. B3LYP-D4, with estimated thermal terms, judges which minima off the path are so reached. But where such a minimum seemed deep enough to raise the barrier, and its way in lay within about 30 kJ/mol of that top, ωB97M-V at 25 °C settles it for all methods. Every method's barrier is along the path that is lowest by ωB97M-V, which needn't be its own lowest. Rates are Eyring's, with no tunnelling or recrossing. The continuum is that of pure water at 25 °C at every temperature, which is a rough stand-in for a hot or concentrated bath, and its own entropy is counted in the energy. Bringing molecules together costs a gas's entropy here, so a barrier from the separate reactants probably grows too fast with temperature, by roughly 15 kJ/mol in 100 K, and these rates give no reliable activation energy."}, "known_errors": "These calculations missed their check against measurements, in every method. On 31 measured rates of molecules in water, ωB97M-V's barriers are 13 kJ/mol (17%) off on average, which is over a hundredfold in rate. It orders 49 of 53 clearly different pairs of molecules' rates rightly, but its differences are about as far off as the measured ones are large. Against 19 etch rates of Si, Ge and their compounds, each taken as one site's barrier, it's 27 kJ/mol (30%) off, and orders only 16 of 21 clear pairs rightly, so it doesn't predict selectivities. Its 22 activation energies are 30 kJ/mol (51%) too low on average. No molecule tested an oxidation, fluoride's attack on Si, or any bond of Si or Ge but Si–O, and nothing tested HfO₂, ZrO₂, a low-k film or any III–V compound but AlN. For Si–N bonds, ωB97M-V's barriers are 38 kJ/mol (40%) too low on average against six etch rates of silicon nitride, and they wrongly make it faster than silica in dilute HF. In our own tests, three new searches in place of the one, with an earlier and less thorough way of following them up, moved 102 barriers by 4 kJ/mol (6%) on average, 13 of them by over 10, and by at most 26. Converging and vibrating the structures again in a triple-zeta basis on every atom moved 21 smaller cases' barriers by 1.2 kJ/mol (1.4%) on average, and by at most 4. The forces leave out the grid's response. Adding it, on a finer grid, moved 34 structures' free energies by 0.3 kJ/mol on average (0.4% of a typical barrier), and by at most 3.", "separate_reactants": {"about": "The zero of every level is the cluster alone at 1 mol/L, and the etchant together with its waters at 1 mol/L, each in the continuum.", "cluster": {"centre": "Si2", "centre's_charge": 1.8, "centre's_neighbours": [{"atoms": "Si2–N5", "group": "NH(Si), which leaves", "length_ang": 1.723, "bond_order": 0.75, "charge": -1.21, "hydrogen_bonds_accepted": 0}, {"atoms": "Si2–N1", "group": "NH₂", "length_ang": 1.705, "bond_order": 0.84, "charge": -1.05, "hydrogen_bonds_accepted": 0, "angle_from_the_leaving_atom": 107}, {"atoms": "Si2–N3", "group": "NH₂", "length_ang": 1.713, "bond_order": 0.81, "charge": -1.06, "hydrogen_bonds_accepted": 0, "angle_from_the_leaving_atom": 121}, {"atoms": "Si2–O4", "group": "OH", "length_ang": 1.667, "bond_order": 0.7, "charge": -0.92, "hydrogen_bonds_accepted": 0, "angle_from_the_leaving_atom": 100}], "highest_filled_eV": -9.376, "lowest_empty_eV": 0.776}, "etchant_with_its_waters": {"molecules": "HF₂⁻ + HF + 3 H₂O", "highest_filled_eV": -11.493}}, "mechanism": "associative: the centre takes a new group, and the bond breaks afterwards", "lowest_path_found": [{"point": "the reactants' complex", "molecules": "Si₂H₁₀N₃O⁺ + HF₂⁻ + F⁻ + 3 H₂O", "free_energy_at_25_C_kJ_per_mol": {"ωB97M-V": -2.7, "PBE0-D3(BJ)": -7.8, "r²SCAN-D4": -15.2, "LC-ωPBE-D3(BJ)": -2.6, "ωB97M-V in C-PCM": 15.5}, "energy_without_thermal_terms_by_ωB97M-V_kJ_per_mol": -78.0, "centre": "Si2", "centre's_charge": 1.84, "centre's_neighbours": [{"atoms": "Si2–N5", "group": "NH(Si), which leaves", "length_ang": 1.7, "bond_order": 0.81, "charge": -1.2, "hydrogen_bonds_accepted": 0}, {"atoms": "Si2–N1", "group": "NH₃", "length_ang": 1.828, "bond_order": 0.56, "charge": -0.82, "hydrogen_bonds_accepted": 0, "angle_from_the_leaving_atom": 108}, {"atoms": "Si2–N3", "group": "NH₂", "length_ang": 1.709, "bond_order": 0.81, "charge": -1.03, "hydrogen_bonds_accepted": 1, "angle_from_the_leaving_atom": 114}, {"atoms": "Si2–O4", "group": "OH", "length_ang": 1.615, "bond_order": 0.84, "charge": -0.93, "hydrogen_bonds_accepted": 0, "angle_from_the_leaving_atom": 111}]}, {"point": "saddle 1", "what": "Between the two ends of its descents, Si2–F8 forms.", "unstable_mode_per_cm": "123i", "that_mode_mostly_changes": ["Si2–F8"], "free_energy_at_25_C_kJ_per_mol": {"ωB97M-V": 11.1, "PBE0-D3(BJ)": 15.8, "r²SCAN-D4": 4.8, "LC-ωPBE-D3(BJ)": 14.7, "ωB97M-V in C-PCM": 31.3}, "energy_without_thermal_terms_by_ωB97M-V_kJ_per_mol": -65.5, "centre": "Si2", "centre's_charge": 1.81, "centre's_neighbours": [{"atoms": "Si2–N5", "group": "NH(Si), which leaves", "length_ang": 1.698, "bond_order": 0.82, "charge": -1.18, "hydrogen_bonds_accepted": 0}, {"atoms": "Si2–N1", "group": "NH₃", "length_ang": 1.847, "bond_order": 0.54, "charge": -0.78, "hydrogen_bonds_accepted": 0, "angle_from_the_leaving_atom": 112}, {"atoms": "Si2–N3", "group": "NH₂", "length_ang": 1.712, "bond_order": 0.81, "charge": -1.01, "hydrogen_bonds_accepted": 1, "angle_from_the_leaving_atom": 125}, {"atoms": "Si2–O4", "group": "OH", "length_ang": 1.649, "bond_order": 0.74, "charge": -0.93, "hydrogen_bonds_accepted": 0, "angle_from_the_leaving_atom": 102}, {"atoms": "Si2–F8", "group": "F", "length_ang": 2.458, "bond_order": 0.13, "charge": -0.71, "hydrogen_bonds_accepted": 2, "angle_from_the_leaving_atom": 79}]}, {"point": "intermediate 1", "what": "an adduct", "molecules": "Si₂H₁₀N₃OF + HF₂⁻ + 3 H₂O", "free_energy_at_25_C_kJ_per_mol": {"ωB97M-V": -48.6, "PBE0-D3(BJ)": -41.3, "r²SCAN-D4": -52.6, "LC-ωPBE-D3(BJ)": -42.6, "ωB97M-V in C-PCM": -31.4}, "energy_without_thermal_terms_by_ωB97M-V_kJ_per_mol": -126.6, "centre": "Si2", "centre's_charge": 1.81, "centre's_neighbours": [{"atoms": "Si2–N5", "group": "NH(Si), which leaves", "length_ang": 1.737, "bond_order": 0.75, "charge": -1.19, "hydrogen_bonds_accepted": 0}, {"atoms": "Si2–N1", "group": "NH₃", "length_ang": 1.981, "bond_order": 0.43, "charge": -0.77, "hydrogen_bonds_accepted": 0, "angle_from_the_leaving_atom": 90}, {"atoms": "Si2–N3", "group": "NH₂", "length_ang": 1.738, "bond_order": 0.76, "charge": -1.02, "hydrogen_bonds_accepted": 1, "angle_from_the_leaving_atom": 124}, {"atoms": "Si2–O4", "group": "OH", "length_ang": 1.692, "bond_order": 0.67, "charge": -0.89, "hydrogen_bonds_accepted": 1, "angle_from_the_leaving_atom": 118}, {"atoms": "Si2–F7", "group": "F", "length_ang": 1.727, "bond_order": 0.47, "charge": -0.64, "hydrogen_bonds_accepted": 0, "angle_from_the_leaving_atom": 91}]}, {"point": "saddle 2", "what": "Between the two ends of its descents, H14 moves from O10 to N1 and H24 moves from F9 to O10.", "unstable_mode_per_cm": "430i", "that_mode_mostly_changes": ["N1–H14", "F9–H24", "O10–H24", "O10–H14"], "free_energy_at_25_C_kJ_per_mol": {"ωB97M-V": -25.3, "PBE0-D3(BJ)": -25.5, "r²SCAN-D4": -40.2, "LC-ωPBE-D3(BJ)": -25.9, "ωB97M-V in C-PCM": -5.8}, "energy_without_thermal_terms_by_ωB97M-V_kJ_per_mol": -99.8, "centre": "Si2", "centre's_charge": 1.82, "centre's_neighbours": [{"atoms": "Si2–N5", "group": "NH(Si), which leaves", "length_ang": 1.732, "bond_order": 0.76, "charge": -1.19, "hydrogen_bonds_accepted": 0}, {"atoms": "Si2–N1", "group": "NH₂", "length_ang": 1.777, "bond_order": 0.67, "charge": -0.97, "hydrogen_bonds_accepted": 1, "angle_from_the_leaving_atom": 119}, {"atoms": "Si2–N3", "group": "NH₃", "length_ang": 1.961, "bond_order": 0.44, "charge": -0.79, "hydrogen_bonds_accepted": 0, "angle_from_the_leaving_atom": 91}, {"atoms": "Si2–O4", "group": "OH", "length_ang": 1.678, "bond_order": 0.71, "charge": -0.92, "hydrogen_bonds_accepted": 0, "angle_from_the_leaving_atom": 122}, {"atoms": "Si2–F7", "group": "F", "length_ang": 1.73, "bond_order": 0.47, "charge": -0.64, "hydrogen_bonds_accepted": 0, "angle_from_the_leaving_atom": 90}], "other_changing_bonds": [{"atoms": "N1–H14", "length_ang": 1.471, "bond_order": 0.29}, {"atoms": "F9–H24", "length_ang": 1.169, "bond_order": 0.38}, {"atoms": "O10–H14", "length_ang": 1.097, "bond_order": 0.56}, {"atoms": "O10–H24", "length_ang": 1.182, "bond_order": 0.45}]}, {"point": "intermediate 2", "what": "an adduct", "molecules": "Si₂H₁₁N₃OF⁺ + 2 F⁻ + 3 H₂O", "free_energy_at_25_C_kJ_per_mol": {"ωB97M-V": -50.9, "PBE0-D3(BJ)": -46.4, "r²SCAN-D4": -59.2, "LC-ωPBE-D3(BJ)": -49.0, "ωB97M-V in C-PCM": -30.3}, "energy_without_thermal_terms_by_ωB97M-V_kJ_per_mol": -147.9, "centre": "Si2", "centre's_charge": 1.84, "centre's_neighbours": [{"atoms": "Si2–N5", "group": "NH(Si), which leaves", "length_ang": 1.715, "bond_order": 0.81, "charge": -1.18, "hydrogen_bonds_accepted": 0}, {"atoms": "Si2–N1", "group": "NH₃", "length_ang": 1.843, "bond_order": 0.55, "charge": -0.82, "hydrogen_bonds_accepted": 0, "angle_from_the_leaving_atom": 119}, {"atoms": "Si2–N3", "group": "NH₃", "length_ang": 1.942, "bond_order": 0.47, "charge": -0.79, "hydrogen_bonds_accepted": 0, "angle_from_the_leaving_atom": 92}, {"atoms": "Si2–O4", "group": "OH", "length_ang": 1.672, "bond_order": 0.72, "charge": -0.88, "hydrogen_bonds_accepted": 1, "angle_from_the_leaving_atom": 126}, {"atoms": "Si2–F9", "group": "F", "length_ang": 1.713, "bond_order": 0.49, "charge": -0.63, "hydrogen_bonds_accepted": 0, "angle_from_the_leaving_atom": 91}]}, {"point": "saddle 3", "what": "Between the two ends of its descents, Si2–F9 forms.", "unstable_mode_per_cm": "111i", "that_mode_mostly_changes": ["Si2–F9"], "free_energy_at_25_C_kJ_per_mol": {"ωB97M-V": -12.9, "PBE0-D3(BJ)": -4.6, "r²SCAN-D4": -19.9, "LC-ωPBE-D3(BJ)": -7.9, "ωB97M-V in C-PCM": 2.7}, "energy_without_thermal_terms_by_ωB97M-V_kJ_per_mol": -105.6, "centre": "Si2", "centre's_charge": 1.85, "centre's_neighbours": [{"atoms": "Si2–N5", "group": "NH(Si), which leaves", "length_ang": 1.73, "bond_order": 0.73, "charge": -1.21, "hydrogen_bonds_accepted": 0}, {"atoms": "Si2–N1", "group": "NH₃", "length_ang": 1.91, "bond_order": 0.5, "charge": -0.77, "hydrogen_bonds_accepted": 0, "angle_from_the_leaving_atom": 104}, {"atoms": "Si2–N3", "group": "NH₃", "length_ang": 1.906, "bond_order": 0.48, "charge": -0.77, "hydrogen_bonds_accepted": 0, "angle_from_the_leaving_atom": 105}, {"atoms": "Si2–O4", "group": "OH", "length_ang": 1.673, "bond_order": 0.7, "charge": -0.96, "hydrogen_bonds_accepted": 0, "angle_from_the_leaving_atom": 102}, {"atoms": "Si2–F7", "group": "F", "length_ang": 1.688, "bond_order": 0.53, "charge": -0.63, "hydrogen_bonds_accepted": 0, "angle_from_the_leaving_atom": 98}, {"atoms": "Si2–F9", "group": "F", "length_ang": 2.679, "bond_order": 0.1, "charge": -0.77, "hydrogen_bonds_accepted": 2, "angle_from_the_leaving_atom": 172}]}, {"point": "intermediate 3", "what": "an adduct", "molecules": "Si₂H₁₁N₃OF₂ + F⁻ + 3 H₂O", "free_energy_at_25_C_kJ_per_mol": {"ωB97M-V": -80.7, "PBE0-D3(BJ)": -67.0, "r²SCAN-D4": -83.8, "LC-ωPBE-D3(BJ)": -73.3, "ωB97M-V in C-PCM": -63.7}, "energy_without_thermal_terms_by_ωB97M-V_kJ_per_mol": -178.0, "centre": "Si2", "centre's_charge": 1.83, "centre's_neighbours": [{"atoms": "Si2–N5", "group": "NH(Si), which leaves", "length_ang": 1.786, "bond_order": 0.66, "charge": -1.19, "hydrogen_bonds_accepted": 0}, {"atoms": "Si2–N1", "group": "NH₃", "length_ang": 1.992, "bond_order": 0.44, "charge": -0.76, "hydrogen_bonds_accepted": 0, "angle_from_the_leaving_atom": 177}, {"atoms": "Si2–N3", "group": "NH₃", "length_ang": 1.965, "bond_order": 0.43, "charge": -0.77, "hydrogen_bonds_accepted": 0, "angle_from_the_leaving_atom": 92}, {"atoms": "Si2–O4", "group": "OH", "length_ang": 1.748, "bond_order": 0.56, "charge": -0.9, "hydrogen_bonds_accepted": 1, "angle_from_the_leaving_atom": 94}, {"atoms": "Si2–F7", "group": "F", "length_ang": 1.734, "bond_order": 0.47, "charge": -0.62, "hydrogen_bonds_accepted": 1, "angle_from_the_leaving_atom": 92}, {"atoms": "Si2–F9", "group": "F", "length_ang": 1.713, "bond_order": 0.5, "charge": -0.65, "hydrogen_bonds_accepted": 0, "angle_from_the_leaving_atom": 97}]}, {"point": "saddle 4", "what": "Between the two ends of its descents, H23 moves from O11 to N5.", "unstable_mode_per_cm": "740i", "that_mode_mostly_changes": ["O11–H23", "N5–H23"], "free_energy_at_25_C_kJ_per_mol": {"ωB97M-V": -41.5, "PBE0-D3(BJ)": -36.3, "r²SCAN-D4": -56.8, "LC-ωPBE-D3(BJ)": -39.7, "ωB97M-V in C-PCM": -21.0}, "energy_without_thermal_terms_by_ωB97M-V_kJ_per_mol": -130.4, "note": "By ωB97M-V, with the thermal terms, it lies under a neighbouring minimum, and so is no barrier from that side.", "centre": "Si2", "centre's_charge": 1.84, "centre's_neighbours": [{"atoms": "Si2–N5", "group": "NH₂(Si), which leaves", "length_ang": 1.904, "bond_order": 0.51, "charge": -1.02, "hydrogen_bonds_accepted": 0}, {"atoms": "Si2–N1", "group": "NH₃", "length_ang": 1.956, "bond_order": 0.46, "charge": -0.76, "hydrogen_bonds_accepted": 0, "angle_from_the_leaving_atom": 175}, {"atoms": "Si2–N3", "group": "NH₃", "length_ang": 1.94, "bond_order": 0.48, "charge": -0.78, "hydrogen_bonds_accepted": 0, "angle_from_the_leaving_atom": 89}, {"atoms": "Si2–O4", "group": "OH", "length_ang": 1.727, "bond_order": 0.62, "charge": -0.95, "hydrogen_bonds_accepted": 0, "angle_from_the_leaving_atom": 94}, {"atoms": "Si2–F7", "group": "F", "length_ang": 1.69, "bond_order": 0.5, "charge": -0.65, "hydrogen_bonds_accepted": 0, "angle_from_the_leaving_atom": 91}, {"atoms": "Si2–F9", "group": "F", "length_ang": 1.716, "bond_order": 0.48, "charge": -0.64, "hydrogen_bonds_accepted": 0, "angle_from_the_leaving_atom": 91}], "other_changing_bonds": [{"atoms": "N5–H23", "length_ang": 1.208, "bond_order": 0.52}, {"atoms": "O11–H23", "length_ang": 1.324, "bond_order": 0.34}]}, {"point": "intermediate 4", "what": "an adduct", "molecules": "Si₂H₁₂N₃OF₂⁺ + F⁻ + OH⁻ + 2 H₂O", "free_energy_at_25_C_kJ_per_mol": {"ωB97M-V": -36.7, "PBE0-D3(BJ)": -28.3, "r²SCAN-D4": -47.9, "LC-ωPBE-D3(BJ)": -33.8, "ωB97M-V in C-PCM": -17.7}, "energy_without_thermal_terms_by_ωB97M-V_kJ_per_mol": -139.9, "centre": "Si2", "centre's_charge": 1.85, "centre's_neighbours": [{"atoms": "Si2–N5", "group": "NH₂(Si), which leaves", "length_ang": 1.96, "bond_order": 0.45, "charge": -0.97, "hydrogen_bonds_accepted": 0}, {"atoms": "Si2–N1", "group": "NH₃", "length_ang": 1.947, "bond_order": 0.47, "charge": -0.78, "hydrogen_bonds_accepted": 0, "angle_from_the_leaving_atom": 87}, {"atoms": "Si2–N3", "group": "NH₃", "length_ang": 1.912, "bond_order": 0.49, "charge": -0.79, "hydrogen_bonds_accepted": 0, "angle_from_the_leaving_atom": 87}, {"atoms": "Si2–O4", "group": "OH", "length_ang": 1.718, "bond_order": 0.63, "charge": -0.95, "hydrogen_bonds_accepted": 0, "angle_from_the_leaving_atom": 91}, {"atoms": "Si2–F7", "group": "F", "length_ang": 1.703, "bond_order": 0.51, "charge": -0.65, "hydrogen_bonds_accepted": 0, "angle_from_the_leaving_atom": 174}, {"atoms": "Si2–F9", "group": "F", "length_ang": 1.703, "bond_order": 0.5, "charge": -0.63, "hydrogen_bonds_accepted": 0, "angle_from_the_leaving_atom": 90}]}, {"point": "saddle 5", "what": "Between the two ends of its descents, H15 moves from N3 to O11.", "unstable_mode_per_cm": "959i", "that_mode_mostly_changes": ["O11–H15", "N3–H15"], "free_energy_at_25_C_kJ_per_mol": {"ωB97M-V": -35.2, "PBE0-D3(BJ)": -26.5, "r²SCAN-D4": -48.5, "LC-ωPBE-D3(BJ)": -32.1, "ωB97M-V in C-PCM": -11.0}, "energy_without_thermal_terms_by_ωB97M-V_kJ_per_mol": -124.1, "centre": "Si2", "centre's_charge": 1.84, "centre's_neighbours": [{"atoms": "Si2–N5", "group": "NH₂(Si), which leaves", "length_ang": 2.002, "bond_order": 0.43, "charge": -0.94, "hydrogen_bonds_accepted": 0}, {"atoms": "Si2–N1", "group": "NH₃", "length_ang": 1.956, "bond_order": 0.45, "charge": -0.77, "hydrogen_bonds_accepted": 0, "angle_from_the_leaving_atom": 86}, {"atoms": "Si2–N3", "group": "NH₃", "length_ang": 1.855, "bond_order": 0.56, "charge": -0.88, "hydrogen_bonds_accepted": 0, "angle_from_the_leaving_atom": 91}, {"atoms": "Si2–O4", "group": "OH", "length_ang": 1.72, "bond_order": 0.63, "charge": -0.95, "hydrogen_bonds_accepted": 0, "angle_from_the_leaving_atom": 178}, {"atoms": "Si2–F7", "group": "F", "length_ang": 1.714, "bond_order": 0.5, "charge": -0.65, "hydrogen_bonds_accepted": 0, "angle_from_the_leaving_atom": 86}, {"atoms": "Si2–F9", "group": "F", "length_ang": 1.712, "bond_order": 0.49, "charge": -0.63, "hydrogen_bonds_accepted": 0, "angle_from_the_leaving_atom": 86}], "other_changing_bonds": [{"atoms": "N3–H15", "length_ang": 1.261, "bond_order": 0.47}, {"atoms": "O11–H15", "length_ang": 1.256, "bond_order": 0.4}]}, {"point": "intermediate 5", "what": "an adduct", "molecules": "Si₂H₁₁N₃OF₂ + F⁻ + 3 H₂O", "free_energy_at_25_C_kJ_per_mol": {"ωB97M-V": -44.5, "PBE0-D3(BJ)": -32.3, "r²SCAN-D4": -48.2, "LC-ωPBE-D3(BJ)": -38.6, "ωB97M-V in C-PCM": -24.2}, "energy_without_thermal_terms_by_ωB97M-V_kJ_per_mol": -145.5, "centre": "Si2", "centre's_charge": 1.83, "centre's_neighbours": [{"atoms": "Si2–N5", "group": "NH₂(Si), which leaves", "length_ang": 1.995, "bond_order": 0.41, "charge": -0.95, "hydrogen_bonds_accepted": 0}, {"atoms": "Si2–N1", "group": "NH₃", "length_ang": 1.957, "bond_order": 0.44, "charge": -0.77, "hydrogen_bonds_accepted": 0, "angle_from_the_leaving_atom": 91}, {"atoms": "Si2–N3", "group": "NH₂", "length_ang": 1.819, "bond_order": 0.65, "charge": -1.0, "hydrogen_bonds_accepted": 1, "angle_from_the_leaving_atom": 88}, {"atoms": "Si2–O4", "group": "OH", "length_ang": 1.767, "bond_order": 0.55, "charge": -0.88, "hydrogen_bonds_accepted": 1, "angle_from_the_leaving_atom": 86}, {"atoms": "Si2–F7", "group": "F", "length_ang": 1.712, "bond_order": 0.5, "charge": -0.65, "hydrogen_bonds_accepted": 0, "angle_from_the_leaving_atom": 178}, {"atoms": "Si2–F9", "group": "F", "length_ang": 1.711, "bond_order": 0.5, "charge": -0.65, "hydrogen_bonds_accepted": 0, "angle_from_the_leaving_atom": 88}]}, {"point": "saddle 6", "what": "Between the two ends of its descents, Si2–N5 breaks.", "unstable_mode_per_cm": "114i", "that_mode_mostly_changes": ["Si2–N5"], "free_energy_at_25_C_kJ_per_mol": {"ωB97M-V": -38.5, "PBE0-D3(BJ)": -20.9, "r²SCAN-D4": -41.3, "LC-ωPBE-D3(BJ)": -25.5, "ωB97M-V in C-PCM": -15.5}, "energy_without_thermal_terms_by_ωB97M-V_kJ_per_mol": -129.8, "centre": "Si2", "centre's_charge": 1.88, "centre's_neighbours": [{"atoms": "Si2–N5", "group": "NH₂(Si), which leaves", "length_ang": 2.657, "bond_order": 0.13, "charge": -1.0, "hydrogen_bonds_accepted": 0}, {"atoms": "Si2–N1", "group": "NH₃", "length_ang": 1.948, "bond_order": 0.45, "charge": -0.77, "hydrogen_bonds_accepted": 0, "angle_from_the_leaving_atom": 92}, {"atoms": "Si2–N3", "group": "NH₂", "length_ang": 1.776, "bond_order": 0.71, "charge": -1.01, "hydrogen_bonds_accepted": 1, "angle_from_the_leaving_atom": 78}, {"atoms": "Si2–O4", "group": "OH", "length_ang": 1.705, "bond_order": 0.66, "charge": -0.88, "hydrogen_bonds_accepted": 1, "angle_from_the_leaving_atom": 79}, {"atoms": "Si2–F7", "group": "F", "length_ang": 1.665, "bond_order": 0.55, "charge": -0.63, "hydrogen_bonds_accepted": 0, "angle_from_the_leaving_atom": 177}, {"atoms": "Si2–F9", "group": "F", "length_ang": 1.692, "bond_order": 0.53, "charge": -0.63, "hydrogen_bonds_accepted": 0, "angle_from_the_leaving_atom": 81}]}, {"point": "the products' complex", "molecules": "SiH₆N₂OF₂ + SiH₅N + F⁻ + 3 H₂O", "free_energy_at_25_C_kJ_per_mol": {"ωB97M-V": -75.3, "PBE0-D3(BJ)": -65.6, "r²SCAN-D4": -81.7, "LC-ωPBE-D3(BJ)": -65.7, "ωB97M-V in C-PCM": -62.5}, "energy_without_thermal_terms_by_ωB97M-V_kJ_per_mol": -158.6, "centre": "Si2", "centre's_charge": 1.9, "centre's_neighbours": [{"atoms": "Si2–N5", "group": "NH₂(Si), which leaves", "length_ang": 3.905, "bond_order": 0, "charge": -1.0, "hydrogen_bonds_accepted": 1}, {"atoms": "Si2–N1", "group": "NH₃", "length_ang": 1.952, "bond_order": 0.45, "charge": -0.79, "hydrogen_bonds_accepted": 0}, {"atoms": "Si2–N3", "group": "NH₂", "length_ang": 1.726, "bond_order": 0.78, "charge": -1.03, "hydrogen_bonds_accepted": 1}, {"atoms": "Si2–O4", "group": "OH", "length_ang": 1.661, "bond_order": 0.72, "charge": -0.91, "hydrogen_bonds_accepted": 1}, {"atoms": "Si2–F7", "group": "F", "length_ang": 1.703, "bond_order": 0.51, "charge": -0.65, "hydrogen_bonds_accepted": 0}, {"atoms": "Si2–F9", "group": "F", "length_ang": 1.653, "bond_order": 0.57, "charge": -0.61, "hydrogen_bonds_accepted": 0}]}], "another_path": {"mechanism": "associative: the centre takes a new group, and the bond breaks afterwards", "points": ["the reactants' complex", "saddle 1", "intermediate 1", "saddle 2", "intermediate 2", "saddle 3", "intermediate 3", "saddle 4", "intermediate 4", {"point": "saddle 7", "what": "Between the two ends of its descents, H29 moves from O4 to O12.", "unstable_mode_per_cm": "464i", "that_mode_mostly_changes": ["O12–H29", "O4–H29"], "free_energy_at_25_C_kJ_per_mol": {"ωB97M-V": -32.2, "PBE0-D3(BJ)": -26.5, "r²SCAN-D4": -47.7, "LC-ωPBE-D3(BJ)": -32.9, "ωB97M-V in C-PCM": -6.6}, "energy_without_thermal_terms_by_ωB97M-V_kJ_per_mol": -121.8, "centre": "Si2", "centre's_charge": 1.84, "centre's_neighbours": [{"atoms": "Si2–N5", "group": "NH₂(Si), which leaves", "length_ang": 1.994, "bond_order": 0.43, "charge": -0.95, "hydrogen_bonds_accepted": 0}, {"atoms": "Si2–N1", "group": "NH₃", "length_ang": 1.923, "bond_order": 0.48, "charge": -0.77, "hydrogen_bonds_accepted": 0, "angle_from_the_leaving_atom": 91}, {"atoms": "Si2–N3", "group": "NH₃", "length_ang": 1.939, "bond_order": 0.47, "charge": -0.77, "hydrogen_bonds_accepted": 0, "angle_from_the_leaving_atom": 89}, {"atoms": "Si2–O4", "group": "OH", "length_ang": 1.687, "bond_order": 0.67, "charge": -0.95, "hydrogen_bonds_accepted": 2, "angle_from_the_leaving_atom": 90}, {"atoms": "Si2–F7", "group": "F", "length_ang": 1.698, "bond_order": 0.51, "charge": -0.65, "hydrogen_bonds_accepted": 0, "angle_from_the_leaving_atom": 174}, {"atoms": "Si2–F9", "group": "F", "length_ang": 1.721, "bond_order": 0.48, "charge": -0.64, "hydrogen_bonds_accepted": 0, "angle_from_the_leaving_atom": 85}], "other_changing_bonds": [{"atoms": "O4–H29", "length_ang": 1.132, "bond_order": 0.51}, {"atoms": "O12–H29", "length_ang": 1.311, "bond_order": 0.35}]}, {"point": "intermediate 6", "what": "an adduct", "molecules": "Si₂H₁₁N₃OF₂ + F⁻ + 3 H₂O", "free_energy_at_25_C_kJ_per_mol": {"ωB97M-V": -39.7, "PBE0-D3(BJ)": -30.7, "r²SCAN-D4": -51.9, "LC-ωPBE-D3(BJ)": -38.4, "ωB97M-V in C-PCM": -14.3}, "energy_without_thermal_terms_by_ωB97M-V_kJ_per_mol": -133.3, "centre": "Si2", "centre's_charge": 1.83, "centre's_neighbours": [{"atoms": "Si2–N5", "group": "NH₂(Si), which leaves", "length_ang": 2.011, "bond_order": 0.42, "charge": -0.95, "hydrogen_bonds_accepted": 0}, {"atoms": "Si2–N1", "group": "NH₃", "length_ang": 1.936, "bond_order": 0.47, "charge": -0.77, "hydrogen_bonds_accepted": 0, "angle_from_the_leaving_atom": 91}, {"atoms": "Si2–N3", "group": "NH₃", "length_ang": 1.968, "bond_order": 0.44, "charge": -0.75, "hydrogen_bonds_accepted": 0, "angle_from_the_leaving_atom": 90}, {"atoms": "Si2–O4", "group": "O", "length_ang": 1.646, "bond_order": 0.77, "charge": -1.05, "hydrogen_bonds_accepted": 3, "angle_from_the_leaving_atom": 91}, {"atoms": "Si2–F7", "group": "F", "length_ang": 1.705, "bond_order": 0.51, "charge": -0.65, "hydrogen_bonds_accepted": 0, "angle_from_the_leaving_atom": 171}, {"atoms": "Si2–F9", "group": "F", "length_ang": 1.739, "bond_order": 0.47, "charge": -0.64, "hydrogen_bonds_accepted": 0, "angle_from_the_leaving_atom": 84}]}, {"point": "saddle 8", "what": "Between the two ends of its descents, Si2–N5 breaks.", "unstable_mode_per_cm": "103i", "that_mode_mostly_changes": ["Si2–N5"], "free_energy_at_25_C_kJ_per_mol": {"ωB97M-V": -31.0, "PBE0-D3(BJ)": -18.9, "r²SCAN-D4": -41.5, "LC-ωPBE-D3(BJ)": -22.5, "ωB97M-V in C-PCM": -8.7}, "energy_without_thermal_terms_by_ωB97M-V_kJ_per_mol": -115.8, "centre": "Si2", "centre's_charge": 1.88, "centre's_neighbours": [{"atoms": "Si2–N5", "group": "NH₂(Si), which leaves", "length_ang": 2.706, "bond_order": 0.12, "charge": -1.02, "hydrogen_bonds_accepted": 0}, {"atoms": "Si2–N1", "group": "NH₃", "length_ang": 1.916, "bond_order": 0.49, "charge": -0.78, "hydrogen_bonds_accepted": 0, "angle_from_the_leaving_atom": 88}, {"atoms": "Si2–N3", "group": "NH₃", "length_ang": 1.953, "bond_order": 0.45, "charge": -0.75, "hydrogen_bonds_accepted": 0, "angle_from_the_leaving_atom": 87}, {"atoms": "Si2–O4", "group": "O", "length_ang": 1.607, "bond_order": 0.88, "charge": -1.05, "hydrogen_bonds_accepted": 3, "angle_from_the_leaving_atom": 80}, {"atoms": "Si2–F7", "group": "F", "length_ang": 1.659, "bond_order": 0.55, "charge": -0.62, "hydrogen_bonds_accepted": 0, "angle_from_the_leaving_atom": 172}, {"atoms": "Si2–F9", "group": "F", "length_ang": 1.675, "bond_order": 0.54, "charge": -0.61, "hydrogen_bonds_accepted": 0, "angle_from_the_leaving_atom": 74}]}, "the products' complex"]}, "net_reaction": {"about": "That bond's reaction with the neutral reagent, between separate molecules in the continuum with no explicit water, each at 1 mol/L but for water, which is pure. Against eight measured equilibria, ωB97M-V's net reactions are 28 kJ/mol (109%) too favourable for the four in which HF replaces a borate's OH, and 6 (47%) off on average for the rest. Against the NBS tables (Wagman et al., J. Phys. Chem. Ref. Data 11, Suppl. 2, 1982), ωB97M-V in SMD hydrates a lone HF 14 kJ/mol (43%) too weakly, and a water 4 kJ/mol (16%) too strongly, which by itself makes the side with HF too high.", "smiles": "F + N[Si](N)(O)N[SiH3] >> N[SiH3] + N[Si](N)(O)F", "free_energy_at_25_C_kJ_per_mol": {"ωB97M-V": -82.7, "PBE0-D3(BJ)": -78.6, "r²SCAN-D4": -87.0, "LC-ωPBE-D3(BJ)": -78.6, "CCSD(T)": -80.7, "ωB97M-V in C-PCM": -83.0}, "energy_without_thermal_terms_by_ωB97M-V_kJ_per_mol": -74.8}, "other_saddles_or_held_points": {"about": "These are the structures' own B3LYP-D4 energies, with no thermal terms, above the reactants' complex. None is on the paths above.", "list": [{"between": ["the products' complex", "intermediate 4"], "is_a_saddle": true, "energy_kJ_per_mol": 17.0, "changing_bonds_ang": ["Si–N 2.52", "O–H 1.46", "O–H 1.05"]}, {"between": ["intermediate 5", "an adduct"], "is_a_saddle": true, "energy_kJ_per_mol": 23.9, "changing_bonds_ang": ["Si–F 2.60"]}, {"between": ["the reactants' complex", "intermediate 2"], "is_a_saddle": true, "energy_kJ_per_mol": 34.2, "changing_bonds_ang": ["Si–F 2.70"]}]}, "starts_in_the_search": 10109, "series": ["Si–NHSiH₃, with NH₂ or OH on the centre, in which what changes is the number of OH groups on the centre", "Si(NH₂)₂(OH)–NHSiH₃ with each etchant"], "structures_ang": {"the separate cluster": ["N -0.468 0.579 2.081", "Si -0.015 0.574 0.437", "N 1.290 1.677 0.331", "O -1.118 1.071 -0.710", "N 0.180 -1.072 -0.034", "Si -0.251 -1.839 -1.521", "H -0.494 1.441 2.620", "H -1.112 -0.114 2.453", "H 1.650 1.953 -0.581", "H 2.042 1.643 1.017", "H -1.260 2.024 -0.802", "H 0.674 -1.667 0.631", "H -1.722 -1.955 -1.709", "H 0.326 -3.207 -1.509", "H 0.279 -1.109 -2.703"], "the reactants' complex": ["N 0.489 0.037 0.801", "Si -0.458 1.108 -0.337", "N 0.747 1.972 -1.186", "O -1.308 0.103 -1.273", "N -1.491 2.081 0.599", "Si -1.407 3.771 0.998", "F -1.514 -1.452 2.015", "F 1.914 -1.837 -0.532", "F -1.435 -3.376 0.775", "O 2.686 0.033 -2.255", "O 1.290 -3.805 1.168", "O -0.462 -2.362 -1.551", "H 1.099 -0.668 0.301", "H -0.172 -0.511 1.393", "H 1.381 2.569 -0.651", "H 0.451 2.474 -2.025", "H -1.497 -2.380 1.427", "H -2.315 1.601 0.970", "H -1.990 3.970 2.347", "H 0.011 4.198 0.987", "H -2.157 4.625 0.039", "H -0.884 -2.801 -0.778", "H 1.096 0.568 1.437", "H 2.467 -0.717 -1.649", "H 2.063 0.735 -1.964", "H 1.598 -3.094 0.556", "H 0.315 -3.761 1.088", "H 0.479 -2.238 -1.261", "H -0.995 -0.845 -1.438"], "saddle 1": ["N 0.434 0.915 0.631", "Si 0.022 -0.786 0.041", "N -1.600 -0.799 -0.508", "O 0.031 -1.609 1.471", "N 1.334 -1.499 -0.769", "Si 2.462 -2.671 -0.173", "F -1.518 -0.563 3.399", "F 0.126 0.603 -1.984", "F -1.367 1.603 2.667", "O -1.599 2.609 -1.785", "O -2.995 1.511 0.465", "O 2.556 1.516 -2.231", "H -0.207 1.250 1.383", "H 0.394 1.582 -0.147", "H -2.148 -1.614 -0.231", "H -1.751 -0.580 -1.490", "H -2.594 0.661 0.156", "H 1.484 -1.165 -1.720", "H 1.816 -3.965 0.166", "H 3.173 -2.197 1.041", "H 3.455 -2.904 -1.250", "H 1.629 1.161 -2.152", "H 1.386 0.953 1.014", "H -2.114 2.344 -0.993", "H -0.963 1.861 -1.913", "H -2.510 1.684 1.299", "H -0.557 -1.311 2.202", "H 3.087 0.928 -1.675", "H -1.467 0.482 3.085"], "intermediate 1": ["N -0.495 -0.459 1.254", "Si -0.992 0.067 -0.590", "N 0.452 -0.695 -1.188", "O -0.855 1.660 -0.039", "N -2.525 -0.730 -0.419", "Si -3.772 -0.808 -1.609", "F -1.425 0.597 -2.176", "F 3.195 1.563 1.380", "F 2.285 -0.376 2.165", "O 0.822 2.942 1.764", "O 2.252 -2.608 0.641", "O 2.545 1.251 -1.303", "H -1.086 0.013 1.944", "H -0.611 -1.465 1.411", "H 0.446 -0.961 -2.171", "H 0.925 -1.415 -0.639", "H -2.735 -1.219 0.450", "H 1.804 0.595 -1.244", "H -4.330 0.520 -1.978", "H -4.880 -1.612 -1.024", "H -3.352 -1.475 -2.869", "H 2.762 0.582 1.781", "H 0.482 -0.247 1.510", "H 1.694 2.516 1.639", "H 0.230 2.466 1.139", "H 2.338 -1.795 1.186", "H -1.033 2.316 -0.729", "H 3.048 -2.620 0.090", "H 2.812 1.398 -0.374"], "saddle 2": ["N -0.318 0.638 -1.058", "Si -0.837 -0.856 -0.248", "N -0.085 -0.139 1.415", "O -2.316 -0.870 0.545", "N 0.248 -2.205 -0.195", "Si 0.409 -3.441 -1.389", "F -1.527 -1.464 -1.713", "F -0.752 2.532 1.157", "F 2.817 0.470 0.965", "O 2.234 0.579 -1.307", "O 1.790 2.945 1.687", "O -3.285 2.591 0.663", "H -0.755 0.787 -1.968", "H 1.138 0.592 -1.260", "H 0.943 -0.076 1.400", "H -0.348 -0.697 2.231", "H -3.052 -1.162 -0.012", "H 2.200 2.084 1.464", "H -0.809 -4.277 -1.552", "H 1.510 -4.336 -0.939", "H 0.774 -2.921 -2.733", "H -0.428 0.831 1.560", "H 0.902 -2.273 0.583", "H 2.574 0.501 -0.177", "H 2.487 -0.241 -1.762", "H 0.826 2.816 1.488", "H -0.459 1.484 -0.488", "H -3.574 3.507 0.781", "H -2.306 2.600 0.865"], "intermediate 2": ["N 0.822 1.132 -0.197", "Si -0.780 0.447 -0.800", "N -0.894 -0.503 0.889", "O -2.124 1.315 -0.314", "N -0.787 -1.018 -1.692", "Si -0.645 -1.196 -3.411", "F 2.659 -0.757 0.066", "F 0.390 1.435 2.490", "F -0.612 1.365 -2.237", "O -1.912 2.671 2.217", "O 1.067 -2.684 0.684", "O 2.658 0.047 2.631", "H 1.161 1.907 -0.774", "H -2.142 2.270 1.357", "H -0.621 0.107 1.681", "H -0.266 -1.329 0.921", "H 2.723 -0.272 1.699", "H 0.746 1.459 0.794", "H 0.635 -0.664 -3.945", "H -0.693 -2.654 -3.691", "H -1.752 -0.546 -4.156", "H -1.845 -0.839 1.069", "H -0.853 -1.896 -1.180", "H -1.028 2.261 2.409", "H 1.737 -1.981 0.437", "H 1.584 0.387 -0.178", "H 1.363 -3.026 1.540", "H 1.821 0.573 2.641", "H -2.410 1.989 -0.949"], "saddle 3": ["N -1.490 0.058 -0.339", "Si 0.118 0.899 -0.937", "N 1.356 2.346 -0.873", "O 1.028 0.185 0.272", "N 0.568 -0.020 -2.332", "Si 1.740 -1.279 -2.396", "F -0.907 2.007 -1.691", "F 0.397 -1.829 1.783", "F -0.450 2.632 1.025", "O -0.775 -0.707 3.774", "O -2.145 1.248 2.298", "O -1.189 -2.881 0.060", "H -1.396 -0.971 -0.266", "H -2.262 0.237 -0.987", "H 2.316 2.052 -0.678", "H 1.356 2.938 -1.707", "H 0.715 -0.585 0.817", "H 0.143 0.243 -3.219", "H 1.830 -1.741 -3.806", "H 3.097 -0.840 -1.970", "H 1.386 -2.451 -1.552", "H 1.005 2.897 -0.070", "H -1.647 0.615 2.862", "H -0.289 -1.161 3.024", "H -0.082 -0.354 4.351", "H -1.799 0.401 0.589", "H -0.630 -3.221 -0.655", "H -1.450 1.841 1.871", "H -0.545 -2.559 0.755"], "intermediate 3": ["N 1.213 1.218 -0.413", "Si -0.247 0.078 -1.146", "N -0.389 -0.718 0.646", "O -1.405 1.270 -0.605", "N -1.489 -1.025 -1.800", "Si -3.176 -0.773 -1.808", "F 1.010 -1.072 -1.469", "F 1.057 0.946 2.393", "F 0.083 0.895 -2.615", "O -1.116 2.414 1.912", "O 2.986 -0.739 2.559", "O 3.287 -1.720 -0.026", "H 1.054 2.192 -0.682", "H -1.286 2.056 1.010", "H 0.116 -0.221 1.403", "H -0.049 -1.683 0.631", "H 2.472 -1.492 -0.512", "H 1.294 1.206 0.619", "H -3.628 0.453 -2.530", "H -3.821 -1.932 -2.490", "H -3.780 -0.683 -0.446", "H -1.372 -0.761 0.923", "H -1.155 -1.857 -2.281", "H -0.303 1.927 2.189", "H 2.702 -1.434 3.171", "H 2.125 0.953 -0.793", "H 2.230 -0.081 2.538", "H 3.144 -1.380 0.888", "H -1.557 1.962 -1.263"], "saddle 4": ["N -1.803 0.953 -1.299", "Si 0.079 0.692 -0.833", "N -0.485 -1.013 -0.098", "O 0.488 2.239 -1.482", "N 1.869 0.283 -0.332", "Si 2.947 -0.465 -1.518", "F -0.210 1.380 0.684", "F -2.511 -0.979 1.774", "F 0.278 -0.097 -2.343", "O -3.552 1.232 1.074", "O 1.725 -1.159 1.740", "O -0.422 -1.115 3.416", "H -2.404 1.144 -0.477", "H -1.900 1.752 -1.931", "H 0.251 -1.385 0.528", "H -0.656 -1.712 -0.824", "H 0.744 2.200 -2.413", "H 2.285 1.163 -0.009", "H 3.058 0.331 -2.760", "H 4.295 -0.557 -0.901", "H 2.464 -1.833 -1.806", "H -1.334 -0.965 0.507", "H 1.867 -0.406 0.660", "H -3.153 0.369 1.409", "H -3.229 1.914 1.681", "H -2.212 0.149 -1.785", "H -1.205 -1.061 2.812", "H 2.356 -1.893 1.712", "H 0.369 -1.162 2.816"], "intermediate 4": ["N 1.185 1.619 0.076", "Si 1.228 0.098 -1.139", "N 1.446 -1.076 0.355", "O 1.222 -1.274 -2.172", "N -0.707 -0.054 -0.865", "Si -1.773 0.393 -2.230", "F 2.913 0.329 -1.211", "F -0.881 -2.565 0.098", "F 0.958 1.199 -2.411", "O -1.768 1.418 1.504", "O 0.426 0.450 2.492", "O -1.093 -1.815 2.625", "H 2.096 2.085 0.083", "H 0.501 2.327 -0.206", "H 1.259 -0.616 1.272", "H 2.390 -1.468 0.377", "H 1.302 -1.045 -3.107", "H -0.883 -1.058 -0.592", "H -1.803 1.864 -2.352", "H -1.307 -0.255 -3.470", "H -3.131 -0.098 -1.895", "H 0.768 -1.859 0.286", "H -1.040 0.480 -0.039", "H -2.499 0.859 1.804", "H -0.948 1.067 1.996", "H 0.962 1.343 1.066", "H -1.051 -2.127 1.683", "H 0.760 0.772 3.340", "H -0.531 -0.993 2.632"], "saddle 5": ["N -1.438 -1.165 0.055", "Si -1.320 0.692 0.659", "N -0.207 1.039 -0.785", "O -2.686 1.156 -0.279", "N 0.238 0.084 1.759", "Si 1.337 1.345 2.412", "F -2.283 0.246 2.005", "F 1.259 -1.949 0.186", "F -1.062 2.241 1.341", "O 0.770 -2.431 -2.416", "O -0.843 -0.300 -2.818", "O 2.849 -0.049 -0.624", "H -1.801 -1.199 -0.902", "H -0.522 -1.649 0.048", "H -0.525 0.402 -1.826", "H 0.789 0.847 -0.641", "H -3.498 1.201 0.242", "H 0.771 -0.648 1.239", "H 0.661 2.026 3.533", "H 2.542 0.646 2.920", "H 1.728 2.274 1.338", "H -0.263 2.031 -1.025", "H -0.173 -0.424 2.552", "H 0.183 -1.649 -2.617", "H 0.988 -2.315 -1.462", "H -2.076 -1.709 0.640", "H -0.618 0.214 -3.606", "H 2.922 -0.139 -1.585", "H 2.281 -0.818 -0.343"], "intermediate 5": ["N 0.006 -0.921 1.247", "Si -0.729 0.878 1.019", "N 0.645 1.515 2.027", "O -1.892 0.139 -0.088", "N 0.416 1.162 -0.591", "Si -0.418 1.259 -2.174", "F -1.741 0.581 2.368", "F 2.108 -1.014 -0.590", "F -1.412 2.423 0.747", "O 0.710 -2.837 -1.885", "O -1.986 -2.281 -1.236", "O 3.143 0.444 1.426", "H 0.349 -1.046 2.203", "H -0.699 -1.644 1.089", "H -1.982 -1.386 -0.799", "H 0.489 1.349 3.023", "H -2.736 0.609 -0.112", "H 1.131 0.401 -0.650", "H 0.553 1.895 -3.104", "H -0.710 -0.097 -2.666", "H -1.615 2.116 -2.105", "H 0.748 2.527 1.936", "H 0.963 2.014 -0.431", "H -0.221 -2.642 -1.643", "H 1.246 -2.151 -1.412", "H 0.805 -1.124 0.618", "H -2.327 -2.887 -0.562", "H 2.259 0.854 1.676", "H 2.900 -0.136 0.668"], "saddle 6": ["N -0.116 -0.504 1.667", "Si -1.518 0.580 0.858", "N -0.512 2.004 1.193", "O -1.936 -0.869 0.062", "N -0.130 0.841 -1.393", "Si -1.010 0.663 -2.879", "F -2.453 0.456 2.230", "F 1.966 -0.879 -0.210", "F -2.653 1.456 -0.040", "O 3.236 -2.377 1.514", "O 0.036 -2.542 -1.084", "O 2.277 1.684 0.662", "H 0.277 -0.074 2.509", "H -0.466 -1.426 1.939", "H -0.711 -2.022 -0.715", "H -0.389 2.163 2.196", "H -2.613 -0.744 -0.618", "H 0.618 0.166 -1.198", "H -2.044 -0.393 -2.752", "H -1.669 1.960 -3.165", "H -0.156 0.301 -4.044", "H -0.885 2.868 0.800", "H 0.260 1.773 -1.254", "H 2.752 -1.821 0.846", "H 2.742 -3.209 1.543", "H 0.677 -0.663 1.016", "H 0.822 -2.009 -0.823", "H 1.310 1.854 0.821", "H 2.287 0.762 0.320"], "the products' complex": ["N -0.226 -1.075 1.861", "Si -0.426 0.768 1.249", "N 0.769 1.264 2.391", "O -0.087 0.227 -0.284", "N -0.279 1.921 -2.479", "Si -1.919 1.726 -3.036", "F -0.675 2.373 0.737", "F 2.282 -2.184 1.271", "F -2.016 0.646 1.687", "O 1.045 -2.181 -1.006", "O -1.335 -3.242 -0.083", "O 3.283 0.232 1.221", "H -0.469 -1.185 2.849", "H -0.840 -1.713 1.337", "H -2.023 -2.912 -0.680", "H 0.989 0.700 3.210", "H -0.125 0.896 -1.024", "H -0.032 2.853 -2.137", "H -2.821 2.085 -1.915", "H -2.279 2.563 -4.213", "H -2.097 0.301 -3.403", "H 0.861 2.254 2.602", "H 0.451 1.619 -3.128", "H 0.656 -1.284 -0.889", "H 1.594 -2.272 -0.175", "H 0.737 -1.454 1.733", "H -0.484 -2.936 -0.488", "H 2.504 0.723 1.564", "H 2.962 -0.711 1.226"], "saddle 7": ["N -1.124 -1.720 0.065", "Si 0.575 -0.819 0.002", "N 2.320 0.022 0.062", "O 0.079 0.136 -1.297", "N -0.085 0.563 1.279", "Si 0.334 0.451 3.018", "F 1.200 -2.080 -0.949", "F -2.753 0.190 1.152", "F 1.020 -1.699 1.412", "O -0.401 -1.039 -3.633", "O -2.486 1.124 -1.312", "O 1.425 2.153 -1.573", "H -1.077 -2.596 0.590", "H -1.430 -1.954 -0.884", "H 2.266 0.951 -0.408", "H 2.714 0.149 0.999", "H -0.209 -0.603 -2.752", "H 0.175 1.481 0.900", "H -0.149 1.696 3.664", "H 1.801 0.367 3.168", "H -0.363 -0.710 3.601", "H 2.998 -0.540 -0.460", "H -1.139 0.549 1.221", "H -1.160 -0.553 -3.985", "H -1.557 0.793 -1.385", "H -1.877 -1.133 0.488", "H -2.727 0.836 -0.395", "H 0.972 2.890 -1.139", "H 0.658 1.097 -1.450"], "intermediate 6": ["N -1.280 -1.732 0.228", "Si 0.456 -0.905 0.005", "N 2.301 -0.220 -0.018", "O 0.008 0.005 -1.291", "N -0.066 0.578 1.259", "Si 0.470 0.530 2.963", "F 1.000 -2.274 -0.853", "F -2.766 0.353 1.213", "F 0.909 -1.720 1.473", "O 0.225 -0.957 -3.677", "O -2.459 1.021 -1.349", "O 0.868 2.444 -1.385", "H -1.250 -2.560 0.828", "H -1.638 -2.031 -0.683", "H 2.376 0.791 0.131", "H 2.914 -0.672 0.666", "H 0.145 -0.592 -2.725", "H 0.210 1.457 0.807", "H 0.115 1.836 3.576", "H 1.937 0.365 3.024", "H -0.251 -0.544 3.670", "H 2.702 -0.396 -0.943", "H -1.119 0.608 1.254", "H -0.169 -0.274 -4.238", "H -1.532 0.638 -1.380", "H -1.983 -1.073 0.627", "H -2.713 0.849 -0.410", "H 0.072 2.993 -1.402", "H 0.521 1.484 -1.372"], "saddle 8": ["N -1.213 -1.859 0.031", "Si 0.538 -1.095 -0.127", "N 2.329 -0.335 0.036", "O 0.099 -0.016 -1.234", "N -0.287 0.918 1.482", "Si 0.343 0.941 3.093", "F 1.141 -2.425 -0.915", "F -2.927 -0.061 1.088", "F 0.786 -1.632 1.439", "O -0.190 -0.773 -3.741", "O -2.409 1.007 -1.277", "O 1.041 2.417 -1.427", "H -1.223 -2.737 0.557", "H -1.598 -2.059 -0.896", "H 2.311 0.575 0.506", "H 2.980 -0.926 0.561", "H -0.082 -0.500 -2.778", "H -0.086 1.724 0.891", "H 0.023 2.179 3.862", "H 1.825 0.840 3.050", "H -0.222 -0.209 3.836", "H 2.737 -0.171 -0.889", "H -1.290 0.685 1.397", "H -1.060 -0.431 -3.994", "H -1.481 0.649 -1.310", "H -1.897 -1.204 0.495", "H -2.724 0.673 -0.399", "H 1.830 2.360 -1.984", "H 0.705 1.467 -1.355"]}, "run_times": ["search by a learned potential (OrbMol-v2) plus a model of solvation (29 atoms): 1,117 s on 32 vCPUs (AMD EPYC).", "convergence of saddles, with the descents to their ends, by B3LYP-D4 in C-PCM water, in PySCF, 12 runs (29 atoms): 310 to 1,086 s each on 8 vCPUs (AMD EPYC, Intel Xeon).", "relaxation of the lowest candidates by B3LYP-D4 in C-PCM water, in PySCF, 8 runs (29 atoms): 352 to 1,005 s each on 8 vCPUs (AMD EPYC, Intel Xeon).", "vibrations by B3LYP-D4 in C-PCM water, in PySCF, 16 runs (29 atoms): 419 to 862 s each on 32 vCPUs (AMD EPYC, Intel Xeon).", "search by a learned potential (OrbMol-v2) plus a model of solvation, 2 runs (14 to 15 atoms): 139 to 416 s each on 16 vCPUs (AMD EPYC).", "relaxation of the lowest candidates by B3LYP-D4 in C-PCM water, in PySCF, 5 runs (2 to 15 atoms): 12 to 186 s each on 4 vCPUs (AMD EPYC).", "vibrations by B3LYP-D4 in C-PCM water, in PySCF (15 atoms): 123 s on 16 vCPUs (AMD EPYC).", "vibrations by B3LYP-D4 in C-PCM water, in PySCF, 4 runs (2 to 14 atoms): 7 to 177 s each on 4 vCPUs (AMD EPYC).", "search by a learned potential (OrbMol-v2) plus a model of solvation, 3 runs (2 to 10 atoms): 11 to 41 s each on 4 vCPUs (AMD EPYC).", "def2-TZVPD single points in PySCF, in four functionals in SMD water, and in ωB97M-V also in C-PCM and a vacuum, 21 runs (2 to 29 atoms): 11 to 2,525 s each on 4 vCPUs (AMD EPYC, Intel Xeon)."]}